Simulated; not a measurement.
{"series": "Loss of Et from MEtCl as a radical, in the gas", "what_changes": "the central atom, M", "about": "These values are gathered from the members' own records, and the series may have further members that aren't given here. A pair of members is compared in the methods that have both. The methods disagree on it if two put it in opposite orders, each by more than any stated margin, and it's otherwise too close to tell if one is within that margin. Signs are counted likewise. A percentage is null where the mean size is within the margin. Agreement between methods doesn't show that they're right.", "quantities": [{"quantity": "the reaction's enthalpy at 298 K, in kJ/mol", "methods_and_checks": ["Single points, in Gaussian bases, on PBE0-D3(BJ) structures, with shared vibrational and spin–orbit terms. CCSD(T) is in a triple-zeta basis, with MP2's correction to quadruple zeta. A member may never have been made. The check that follows covers only the members that are marked as within it. On 36 measured main-group bond enthalpies (nearly all to H, halogens or alkyls, and none of them to Ga or In), ωB97M-V is off by a mean of 10 kJ/mol (3.1%), and passes the marks that were set beforehand."], "members": [{"member": "MgEtCl", "ωB97M-V": 244.8, "PBE0-D3(BJ)": 220.7, "r²SCAN-D4": 207.0, "ωB97M(2)": 231.4, "CCSD(T)": 238.4}, {"member": "ZnEtCl", "note": "Bonds like this one missed the check: ωB97M-V puts the first bonds of ZnEt2, CdMe2 and HgMe2 15 to 26% over their measured values, and CCSD(T) is high too.", "ωB97M-V": 289.0, "PBE0-D3(BJ)": 275.4, "r²SCAN-D4": 267.0, "ωB97M(2)": 294.6, "CCSD(T)": 305.7}, {"member": "SeEtCl", "note": "It's within the check.", "ωB97M-V": 253.6, "PBE0-D3(BJ)": 251.2, "r²SCAN-D4": 235.8, "ωB97M(2)": 263.8, "CCSD(T)": 259.3}, {"member": "TeEtCl", "note": "It's within the check. TeCl has a degenerate ground state, whose spin–orbit lowering (about 22 kJ/mol to first order) is treated only roughly, and may be missed in part or wholly. Every method shares that error.", "ωB97M-V": 211.0, "PBE0-D3(BJ)": 210.2, "r²SCAN-D4": 193.6, "ωB97M(2)": 222.0, "CCSD(T)": 218.9}], "agreement": {"margin": 4.0, "all methods": {"on_each_member's_sign": {"agree": 4, "disagree": 0}, "on_each_pair's_order": {"agree": 6, "disagree": 0}}, "PBE0-D3(BJ) against ωB97M-V": {"on_each_member's_sign": {"agree": 4, "disagree": 0}, "on_each_pair's_order": {"agree": 6, "disagree": 0}, "mean_difference": -10.2, "mean_absolute_difference_as_percent_of_the_mean_size": 4.1, "mean_absolute_difference_in_changes_between_members_as_percent_of_their_mean_size": 33.4}, "r²SCAN-D4 against ωB97M-V": {"on_each_member's_sign": {"agree": 4, "disagree": 0}, "on_each_pair's_order": {"agree": 6, "disagree": 0}, "mean_difference": -23.8, "mean_absolute_difference_as_percent_of_the_mean_size": 9.5, "mean_absolute_difference_in_changes_between_members_as_percent_of_their_mean_size": 26.9}, "ωB97M(2) against ωB97M-V": {"on_each_member's_sign": {"agree": 4, "disagree": 0}, "on_each_pair's_order": {"agree": 6, "disagree": 0}, "mean_difference": 3.35, "mean_absolute_difference_as_percent_of_the_mean_size": 4.0, "mean_absolute_difference_in_changes_between_members_as_percent_of_their_mean_size": 32.0}, "CCSD(T) against ωB97M-V": {"on_each_member's_sign": {"agree": 4, "disagree": 0}, "on_each_pair's_order": {"agree": 6, "disagree": 0}, "mean_difference": 5.98, "mean_absolute_difference_as_percent_of_the_mean_size": 3.7, "mean_absolute_difference_in_changes_between_members_as_percent_of_their_mean_size": 29.4}}}, {"quantity": "the length of the bond that breaks, in Å", "methods_and_checks": ["Relaxed in PBE0-D3(BJ), in the DFT code. On 33 measured gas-phase bond lengths, PBE0-D3(BJ) is off by a mean of 0.009 Å (0.5%), and passes the marks that were set beforehand."], "members": [{"member": "MgEtCl", "PBE0-D3(BJ)": 2.083}, {"member": "ZnEtCl", "PBE0-D3(BJ)": 1.925}, {"member": "SeEtCl", "PBE0-D3(BJ)": 1.944}, {"member": "TeEtCl", "PBE0-D3(BJ)": 2.14}]}]}